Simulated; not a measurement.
{"formula": "Bi7O5F11", "space_group": "C2", "property": "the gap in a hybrid made for molecules, with unscreened exchange at long range", "method": {"name": "a long-range corrected hybrid, starting from the crystal as relaxed in r²SCAN", "program": "dft", "settings": {"hybrid": "CAM-B3LYP"}, "run_in": "CAM-B3LYP", "as_run": ["The DFT code calculated the crystal as relaxed in r²SCAN, with no atom moved, in CAM-B3LYP, which has 19% exact exchange at short range and 65% at long range, with parameters fitted to molecules."], "in_general": "CAM-B3LYP (Yanai et al., 2004) and LC-ωPBE (Vydrov and Scuseria, 2006) lack a crystal's screening. Spin–orbit coupling and zero-point motion are left out. Allowing for those, in our tests CAM-B3LYP's gaps were 1 to 3 eV too wide in semiconductors and main-group oxides, and LC-ωPBE's 4 to 5, reaching 5 and 7 with partly filled d shells. CAM-B3LYP was within about 1 eV in alkali halides and alkaline-earth fluorides. The DFT code gives the levels and the moments. Our own scripts find the band edges, taking levels between the k-mesh's points from a like hybrid of shorter range.", "caveats": ["Spin–orbit coupling, which is left out, may narrow this gap. In our tests on 266 insulators with bismuth, pooled over methods from PBE and r²SCAN to hybrids and G₀W₀, it took 0.45 eV off the gap in the median, and up to 1.7."]}, "notes": ["The DFT code calculated the crystal as relaxed in r²SCAN, with no atom moved, in CAM-B3LYP, which has 19% exact exchange at short range and 65% at long range, with parameters fitted to molecules."], "values": {"band_gap_by_CAM-B3LYP_in_eV": 8.25}, "structure": {"cell": {"a": 13.547, "b": 5.536, "c": 9.178, "beta": 95.73}, "sites": [["Bi", "2a", 0, 0, 0], ["Bi", "4c", 0.0693, 0.6078, 0.7119], ["Bi", "4c", 0.1251, 0.0232, 0.4206], ["Bi", "4c", 0.193, 0.5953, 0.1392], ["O", "2b", 0, 0.8096, 0.5], ["O", "4c", 0.0573, 0.8233, 0.2257], ["O", "4c", 0.107, 0.7295, 0.9499], ["F", "2b", 0, 0.3037, 0.5], ["F", "4c", 0.0578, 0.3321, 0.2169], ["F", "4c", 0.1418, 0.972, 0.6918], ["F", "4c", 0.179, 0.2434, 0.981], ["F", "4c", 0.1894, 0.6587, 0.4643], ["F", "4c", 0.2439, 0.9671, 0.2419]], "relaxed_in": "r²SCAN", "starting_structure": "a measured one from the Crystallography Open Database"}, "notes_on_the_results": {"notes": ["Band gap (CAM-B3LYP): 8.25 eV, indirect, from a point near k = (0, 0.35, 0.5) to the zone-boundary point k = (1, 0, 0). The least direct gap is 8.26 eV, at the zone-boundary point k = (1, 0, 0). Spin–orbit coupling, which is left out, may narrow this gap. In our tests on 266 insulators with bismuth, pooled over methods from PBE and r²SCAN to hybrids and G₀W₀, it took 0.45 eV off the gap in the median, and up to 1.7. r²SCAN's own gap is 4.53 eV, and its least direct gap is 4.55 eV. Here k is in the reciprocal axes of the conventional cell."]}, "run_times": {"this_calculation": ["CAM-B3LYP single point (23 atoms, 24 k-points): 83 s on 16 vCPUs (AMD EPYC).", "The DFT code, double-range-separated hybrid single point with band energies (23 atoms, 24 k-points, bands at 6 k-points): 4.4 min on 16 vCPUs (Intel Xeon).", "Together these used 93 vCPU-minutes."]}}